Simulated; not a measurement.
{"formula": "Li2TeO3", "space_group": "C2/c", "property": "relaxed structure and formation energy", "method": {"name": "r²SCAN+rVV10", "program": "dft", "known_error": "On layered crystals in our tests, it missed measured formation enthalpies by 0.08 eV per atom and volumes by 1.9% on average. Its competing phases and elements may have used any of our builds. Put on one zero, their energies agreed within 0.13 meV per atom in nine of ten, but about one magnetic run in fifty ended in another state."}, "notes": ["A learned potential took the relaxation's first steps, and DFT finished it. No distortion of lower symmetry was looked for, except any that an order of spins or orbitals brings, so the crystal may be unstable against one.", "The values with spin–orbit coupling rest on a further run, with no atom moved. All the others leave it out.", "The hull is built from a list of measured and predicted phases of these elements, in the same method. Most of those were relaxed by a learned potential and then loosely by DFT, which in a few left the potential's cell as it was.", "A label such as Li1 counts that element's sites, in the structure's order.", "The formation energy is relative to bcc Li, trigonal Te and O₂ molecules.", "The gap in r²SCAN+rVV10 is typically 20 to 30% too narrow, by our tests."], "structure": {"cell": {"a": 4.993, "b": 9.501, "c": 13.363, "beta": 95.75}, "sites": [["Li", "8f", 0.2081, 0.2536, 0.3196], ["Li", "8f", 0.2087, 0.0616, 0.8168], ["Te", "8f", 0.2428, 0.4032, 0.9137], ["O", "8f", 0.1321, 0.4054, 0.6076], ["O", "8f", 0.1789, 0.053, 0.6687], ["O", "8f", 0.1824, 0.2449, 0.1712]], "relaxed_in": "r²SCAN+rVV10", "before_relaxation": {"source": "a calculated one from the Materials Project", "space_group": "C2/c", "cell": {"a": 5.049, "b": 9.482, "c": 13.568, "beta": 95.61}, "sites": [["Li", "8f", 0.2042, 0.2493, 0.3186], ["Li", "8f", 0.2058, 0.0659, 0.8151], ["Te", "8f", 0.24, 0.407, 0.9109], ["O", "8f", 0.1298, 0.4096, 0.612], ["O", "8f", 0.1768, 0.0574, 0.6691], ["O", "8f", 0.1805, 0.2408, 0.1723]]}}, "values": {"formation_energy_eV_per_atom": -1.802, "energy_above_hull_meV_per_atom": 0, "cohesive_energy_eV_per_atom": 4.18, "band_gap_eV": 3.9, "gap_is_direct": false, "least_direct_gap_eV": 4.1, "density_g_per_cm3": 3.99, "volume_Å3_per_atom": 13.14, "magnetic_order": "none", "formation_energy_with_spin_orbit_eV_per_atom": -1.793, "band_gap_with_spin_orbit_eV": 3.89, "least_direct_gap_with_spin_orbit_eV": 4.09, "dimensions_of_bonding": 2, "is_polar": false, "nearest_neighbours_Å": {"Te–O": 1.86, "Li–O": 1.92}, "neighbours": {"Li1": "4 O at 1.92 to 1.98 Å [LiO₄, with angles of 96 to 127°]", "Li2": "4 O (2 at 1.92 and 2 at 1.97 Å) [LiO₄ tetrahedron, angles 97 to 127°]", "Te": "3 O (1 at 1.86 and 2 at 1.87 Å) [TeO₃ trigonal pyramid]", "O1": "1 Te at 1.87 Å and 2 Li at 1.92 and 1.93 Å", "O2": "1 Te at 1.86 Å and 3 Li (1 at 1.92 and 2 at 1.97 Å)", "O3": "1 Te at 1.87 Å and 3 Li (1 at 1.92, 1 at 1.97 and 1 at 1.98 Å)"}, "shortest_distances_of_other_pairs_Å": {"Li–Li": 2.59}, "lowest_mixture_of_other_formulas": [{"formula": "Li4TeO5", "space_group": "P-1", "share_of_atoms": 0.667, "formation_energy_eV_per_atom": -1.954, "structure_is_from": "the Materials Project"}, {"formula": "Li2Te2O5", "space_group": "P2_1/c", "share_of_atoms": 0.3, "formation_energy_eV_per_atom": -1.579, "structure_is_from": "the Materials Project"}, {"formula": "Te", "share_of_atoms": 0.033}], "energy_above_that_mixture_meV_per_atom": -25}, "measured": ["Measured on Li2TeO3 (C2/m): volume 27.53 Å³/atom (diffraction)."], "notes_on_the_results": {"notes": ["Through its 4 O, each Li shares edges with 2 Li, and corners with 3 Li (Li–O–Li 102 to 104°) and 4 Te. Through its 3 O, Te shares corners with 8 Li.", "The strongest bonds, judged by their lengths, form layers, and the shortest contact between those is Te–O at 3.26 Å.", "Another structure of this formula, one from the Materials Project in space group C2/m, lies 17 meV per atom above the crystal.", "No moments survive from a start with parallel spins.", "The band gap is indirect, from Γ to the zone-boundary point k = (0.5, 0.5, −0.5). The least direct gap lies at a point near k = (0.43, 0.38, 0.31). Here k is in the reciprocal axes of the conventional cell."]}, "run_times": {"relaxation_and_ground_state": ["r²SCAN+rVV10 single point (24 atoms, 30 k-points, spin-polarised): 8 s on 16 vCPUs (AMD EPYC).", "r²SCAN+rVV10 single point (24 atoms, 24 k-points): 10 s on 4 vCPUs (AMD EPYC).", "r²SCAN+rVV10 relaxation, 2 runs (24 atoms): 11 s (147 k-points, 2 steps) and 19 s (30 k-points, 10 steps) on 16 vCPUs (AMD EPYC).", "r²SCAN+rVV10 single point with band energies, 3 runs (24 atoms, 30 k-points): from 8 s (bands at 15 k-points) to 10 s (bands at 80 k-points) on 16 vCPUs (AMD EPYC), summing to 27 s.", "r²SCAN+rVV10+SOC single point with band energies (24 atoms, 24 k-points, bands at 11 k-points): 12 s on 16 vCPUs (AMD EPYC).", "Together these used 21 vCPU-minutes."]}}